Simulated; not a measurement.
{"formula": "Zr3Ni2Rh2As4", "space_group": "Pm", "property": "plasma frequency and Fermi velocity", "method": {"name": "r²SCAN", "program": "The DFT code and BoltzTraP2 26.3.1", "known_error": "In our tests on 28 metals, its plasma frequencies missed the measured ones by 13% in the median and were mostly too high, most of all in the magnets Fe and FeSn, at 1.7 and 2.6 times the measured."}, "notes": ["BoltzTraP2 interpolated the bands from 299 irreducible k-points. The sums over the Fermi surface are at 300 K, without spin–orbit coupling. The plasma frequency is Drude's, unscreened. All electrons are taken to have one mean free path λ, which isn't calculated. Correlations that make electrons heavier are left out."], "values": {"plasma_frequency_eV": 1.96, "rms_fermi_velocity_1e5_m_per_s": 1.73, "resistivity_times_mean_free_path_1e-16_ohm_m2": 25.0, "lowest_plasma_frequency_eV": 1.4, "highest_plasma_frequency_eV": 2.37, "resistivity_times_mean_free_path_along_best_axis_1e-16_ohm_m2": 18.4, "resistivity_times_mean_free_path_along_worst_axis_1e-16_ohm_m2": 45.8}, "structure": {"cell": {"a": 6.523, "b": 3.875, "c": 7.322, "beta": 90.87}, "sites": [["Zr", "1a", 0, 0, 0], ["Zr", "1a", 0.4797, 0, 0.8509], ["Zr", "1b", 0.541, 0.5, 0.4804], ["Ni", "1a", 0.3896, 0, 0.2242], ["Ni", "1b", 0.6572, 0.5, 0.1086], ["Rh", "1a", 0.8601, 0, 0.6103], ["Rh", "1b", 0.1815, 0.5, 0.7355], ["As", "1a", 0.2327, 0, 0.5223], ["As", "1a", 0.7554, 0, 0.2841], ["As", "1b", 0.28, 0.5, 0.075], ["As", "1b", 0.7807, 0.5, 0.8005]], "relaxed_in": "r²SCAN", "starting_structure": "a calculated one from the Open Quantum Materials Database"}, "ground_state": {"method": "r²SCAN", "program": "dft", "energy_above_hull_meV_per_atom": 76, "magnetic_order": "none"}, "notes_on_the_results": {"notes": ["The plasma frequency is 2.37 eV along b, 1.97 at 14° from a and 1.40 at 14° from the normal to the ab plane, with a root mean square of 1.96. On their own k-mesh, these sums have 0.82 states per eV and atom at the Fermi level.", "The resistivity times λ is 18.4 × 10⁻¹⁶ Ω m² along b, 22.9 at 22° from a and 45.8 at 19° from [101], with a harmonic mean of 25.0."]}, "run_times": {"this_property": ["r²SCAN single point with band energies, 3 runs (11 atoms, 240 k-points): from 20 s (bands at 120 k-points) to 38 s (bands at 320 k-points) on 16 vCPUs (AMD EPYC), summing to 88 s.", "BoltzTraP2, band interpolation and Boltzmann transport, 2 runs (11 atoms, 5 bands): 3 s (120 irreducible k-points) and 3 s (299 irreducible k-points) on 4 vCPUs (AMD EPYC).", "Together these used 24 vCPU-minutes."]}}